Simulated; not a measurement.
{"formula": "Tl4US4", "space_group": "C2/m", "property": "relaxed structure and formation energy", "method": {"name": "r²SCAN+rVV10", "program": "dft", "known_error": "On compounds of Pa to Cm in our tests, with or without rVV10, it missed over 50 measured formation enthalpies by 0.07 to 0.08 eV per atom and 147 volumes by 2.2% on average. Its competing phases and elements may have used any of our builds. Put on one zero, their energies agreed within 0.13 meV per atom in nine of ten, but about one magnetic run in fifty ended in another state."}, "notes": ["A learned potential took the relaxation's first steps, and DFT finished it. No distortion of lower symmetry was looked for, except any that an order of spins or orbitals brings, so the crystal may be unstable against one.", "The hull is built from a list of measured and predicted phases of these elements, in the same method. Most of those were relaxed by a learned potential and then loosely by DFT, which in a few left the potential's cell as it was.", "In our tests the cohesive energies of Th to Cm missed by up to 1 eV per atom.", "Without spin–orbit coupling, which lowers free atoms of Tl, Pb, Bi and Po, the cohesive energy is too high.", "A label such as Tl1 counts that element's sites, in the structure's order.", "The formation energy is relative to hcp Tl, α-U and orthorhombic S₈.", "Our list of phases has no other structure of this formula, so none was compared.", "A partly filled 5f shell has several states in r²SCAN, and a calculation can end in one that is up to 0.1 eV per atom above the lowest, with another gap and another ranking of the magnetic orders.", "The moments on uranium are the spins alone, without the orbital moment, which opposes the spin and is usually as large or larger. The real moments on uranium, and their order, may be quite different, or they may vanish.", "Uranium has no stable isotope, so this crystal is radioactive.", "r²SCAN+rVV10 can choose the wrong magnetic order, or give one to a crystal that really has none."], "caution": "Some of these results are doubtful; see the notes after them.", "values": {"formation_energy_eV_per_atom": -0.938, "energy_above_hull_meV_per_atom": 0, "cohesive_energy_eV_per_atom": 4.02, "band_gap_eV": 0.56, "gap_is_direct": false, "least_direct_gap_eV": 0.76, "density_g_per_cm3": 7.86, "volume_Å3_per_atom": 27.78, "magnetic_order": "ferromagnetic", "kind_of_order_is_decided_in_this_method": false, "net_moment_μB_per_formula_unit": 2.0, "dimensions_of_bonding": 2, "is_polar": false, "nearest_neighbours_Å": {"U–S": 2.67, "Tl–S": 2.88}, "neighbours": {"Tl1": "5 S (1 at 2.88, 2 at 3.07 and 2 at 3.35 Å)", "Tl2": "4 S (2 at 2.90, 1 at 3.10 and 1 at 3.25 Å) [TlS₄, all to one side, with angles of 80, 87, 90 and 161°]", "U": "6 S (2 at 2.67 and 4 at 2.75 Å) [US₆ octahedron, angles 83 to 97°]", "S1": "1 U at 2.67 Å and 5 Tl (2 at 2.90, 2 at 3.07 and 1 at 3.25 Å)", "S2": "2 U at 2.75 Å and 4 Tl (1 at 2.88, 1 at 3.10 and 2 at 3.35 Å)"}, "shortest_distances_of_other_pairs_Å": {"Tl–Tl": 3.79}, "lowest_mixture_of_other_formulas": [{"formula": "Tl2US3", "space_group": "Fddd", "share_of_atoms": 0.667, "formation_energy_eV_per_atom": -1.142, "structure_is_from": "Alexandria"}, {"formula": "Tl2S", "space_group": "P3", "share_of_atoms": 0.333, "formation_energy_eV_per_atom": -0.418, "structure_is_from": "the Materials Project"}], "energy_above_that_mixture_meV_per_atom": -37}, "structure": {"cell": {"a": 13.779, "b": 4.112, "c": 10.352, "beta": 121.51}, "sites": [["Tl", "4i", 0.1893, 0, 0.7644], ["Tl", "4i", 0.418, 0, 0.6008], ["U", "2a", 0, 0, 0], ["S", "4i", 0.1698, 0, 0.2898], ["S", "4i", 0.3958, 0, 0.0577]], "relaxed_in": "r²SCAN+rVV10", "before_relaxation": {"source": "a calculated one from the Alexandria database", "space_group": "C2/m", "cell": {"a": 14.418, "b": 4.106, "c": 10.631, "beta": 121.48}, "sites": [["Tl", "4i", 0.1997, 0, 0.7779], ["Tl", "4i", 0.4151, 0, 0.6086], ["U", "2a", 0, 0, 0], ["S", "4i", 0.1673, 0, 0.2795], ["S", "4i", 0.4053, 0, 0.0629]]}}, "notes_on_the_results": {"notes": ["Through its 5 S, Tl1 shares edges with 5 Tl and 3 U, and corners with 7 Tl (Tl–S–Tl 72 to 168°) and 2 U. Through its 4 S, Tl2 shares edges with 3 Tl and 2 U, and corners with 9 Tl (Tl–S–Tl 72 to 168°) and 1 U. Through its 6 S, U shares edges with 10 Tl and 2 U, and corners with 6 Tl.", "The strongest bonds, judged by their lengths, form layers, and the shortest contact between those is Tl–S at 3.35 Å.", "The relaxed crystal is itself among the listed phases, one from Alexandria.", "The magnetic order is undecided, since the states that were compared may fill their orbitals differently.", "The band gap is indirect, from the zone-boundary point k = (1, 0, −0.5) to the zone-boundary point k = (0.5, 0.5, 0). Both edges of the gap belong to the majority spin. The least direct gap within one spin lies at a point near k = (0.62, 0, −0.38). r²SCAN puts the filled 5f levels of uranium too high and the empty ones too low, so the real gap may be much wider than r²SCAN's. The calculation leaves out spin–orbit coupling, which may narrow or close its gap. In our tests on 202 insulators with thallium, it took 0.15 eV off the gap in the median, and up to 1.0. Here k is in the reciprocal axes of the conventional cell.", "Its bands and formation energy have no values with spin–orbit coupling, since the further runs for that didn't find the crystal's gap again, even without the coupling. In r²SCAN+rVV10 their gaps are 0.38 eV with it and none without it, on their own k-mesh."]}, "run_times": {"relaxation_and_ground_state": ["The learned potential PET-OMat, first guess at the structure, which DFT may not use (9 atoms): 9 s on 4 vCPUs (AMD EPYC).", "r²SCAN+rVV10 single point, 4 runs (9 atoms): from 9 s (48 k-points, light settings) to 29 s (60 k-points, spin-polarised, light settings) on 4 vCPUs (Intel Xeon), summing to 80 s.", "r²SCAN+rVV10 single point, 5 runs (spin-polarised): from 6 s (18 atoms, 24 k-points, light settings) to 28 s (18 atoms, 30 k-points, light settings) on 16 vCPUs, summing to 76 s.", "r²SCAN+rVV10 relaxation, 2 runs (9 atoms, 144 k-points, spin-polarised): 1.9 min (2 steps) and 7.4 min (13 steps) on 16 vCPUs (Intel Xeon).", "r²SCAN+rVV10 relaxation, 2 runs (18 atoms, spin-polarised): 8.1 min (80 k-points, 2 steps) and 10 min (48 k-points, 7 steps) on 32 vCPUs (Intel Xeon).", "r²SCAN+rVV10 relaxation, with its SCF unconverged, 2 runs (18 atoms, spin-polarised): 2.8 min (80 k-points) and 4.5 min (48 k-points) on 16 vCPUs.", "r²SCAN+rVV10 single point (18 atoms, 80 k-points, spin-polarised): 18 min on 16 vCPUs (Intel Xeon).", "r²SCAN+rVV10 single point with band energies, 4 runs (9 atoms, spin-polarised): from 16 s (48 k-points, bands at 17 k-points) to 26 s (144 k-points, bands at 10 k-points) on 16 vCPUs, summing to 87 s.", "r²SCAN+rVV10+SOC single point with band energies, 2 runs (9 atoms, 48 k-points): 11 s (bands at 17 k-points) and 38 s (with a search for the band edges over many further k-points) on 16 vCPUs.", "Together these used 20 vCPU-hours."]}}